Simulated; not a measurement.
{"series": "Loss of Cl from AsClₙ as a radical, in the gas", "what_changes": "the number of ligands, n", "about": "These values are gathered from the members' own records, and the series may have further members that aren't given here. A pair of members is compared in the methods that have both. The methods disagree on it if two put it in opposite orders, each by more than any stated margin, and it's otherwise too close to tell if one is within that margin. Signs are counted likewise. A percentage is null where the mean size is within the margin. Agreement between methods doesn't show that they're right.", "quantities": [{"quantity": "the reaction's enthalpy at 298 K, in kJ/mol", "methods_and_checks": ["Single points, in Gaussian bases, on PBE0-D3(BJ) structures, with shared vibrational and spin–orbit terms. CCSD(T) is in a triple-zeta basis, with MP2's correction to quadruple zeta. A member may never have been made. The check that follows covers only the members that are marked as within it. On 36 measured main-group bond enthalpies (nearly all to H, halogens or alkyls, and none of them to Ga or In), ωB97M-V is off by a mean of 10 kJ/mol (3.1%), and passes the marks that were set beforehand."], "members": [{"member": "AsCl3", "note": "It's within the check.", "ωB97M-V": 305.9, "PBE0-D3(BJ)": 308.0, "r²SCAN-D4": 309.4, "ωB97M(2)": 307.1, "CCSD(T)": 297.3}, {"member": "AsCl2", "note": "It's within the check.", "ωB97M-V": 309.4, "PBE0-D3(BJ)": 313.4, "r²SCAN-D4": 315.9, "ωB97M(2)": 306.5, "CCSD(T)": 294.7}, {"member": "AsCl", "note": "It's within the check.", "ωB97M-V": 309.5, "PBE0-D3(BJ)": 315.2, "r²SCAN-D4": 320.6, "ωB97M(2)": 302.1, "CCSD(T)": 287.4}], "agreement": {"margin": 4.0, "all methods": {"on_each_member's_sign": {"agree": 3, "disagree": 0}, "on_each_pair's_order": {"agree": 0, "disagree": 2, "too_close_to_tell": 1}}, "PBE0-D3(BJ) against ωB97M-V": {"on_each_member's_sign": {"agree": 3, "disagree": 0}, "on_each_pair's_order": {"agree": 0, "disagree": 0, "too_close_to_tell": 3}, "mean_difference": 3.93, "mean_absolute_difference_as_percent_of_the_mean_size": 1.3, "mean_absolute_difference_in_changes_between_members_as_percent_of_their_mean_size": null}, "r²SCAN-D4 against ωB97M-V": {"on_each_member's_sign": {"agree": 3, "disagree": 0}, "on_each_pair's_order": {"agree": 0, "disagree": 0, "too_close_to_tell": 3}, "mean_difference": 7.03, "mean_absolute_difference_as_percent_of_the_mean_size": 2.3, "mean_absolute_difference_in_changes_between_members_as_percent_of_their_mean_size": null}, "ωB97M(2) against ωB97M-V": {"on_each_member's_sign": {"agree": 3, "disagree": 0}, "on_each_pair's_order": {"agree": 0, "disagree": 0, "too_close_to_tell": 3}, "mean_difference": -3.03, "mean_absolute_difference_as_percent_of_the_mean_size": 1.2, "mean_absolute_difference_in_changes_between_members_as_percent_of_their_mean_size": null}, "CCSD(T) against ωB97M-V": {"on_each_member's_sign": {"agree": 3, "disagree": 0}, "on_each_pair's_order": {"agree": 0, "disagree": 0, "too_close_to_tell": 3}, "mean_difference": -15.1, "mean_absolute_difference_as_percent_of_the_mean_size": 4.9, "mean_absolute_difference_in_changes_between_members_as_percent_of_their_mean_size": null}}}, {"quantity": "the length of the bond that breaks, in Å", "methods_and_checks": ["Relaxed in PBE0-D3(BJ), in the DFT code. On 33 measured gas-phase bond lengths, PBE0-D3(BJ) is off by a mean of 0.009 Å (0.5%), and passes the marks that were set beforehand."], "members": [{"member": "AsCl3", "PBE0-D3(BJ)": 2.168}, {"member": "AsCl2", "PBE0-D3(BJ)": 2.158}, {"member": "AsCl", "PBE0-D3(BJ)": 2.145}]}]}